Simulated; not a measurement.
{"formula": "Rb2CuTaSe4", "space_group": "Fddd", "property": "point defect", "of": {"defect": "Ta on Cu's site"}, "method": {"name": "r²SCAN+rVV10 supercell at one k-point, searched from several starting structures in PBEsol, corrected for its size, and set against HSE06's band edges", "program": "VASP 6.6.1, with our DFT code for the band edges and the permittivity, our DFT code for the search for higher spins, and pydefect 0.10.1 for the correction"}, "notes": ["Charges from +4 to −2 were calculated, in a supercell of 48 atoms whose images lie 11.0 Å apart. There, at one mean-value k-point, away from Γ, VASP relaxed 24 defect structures with PBEsol, and then, with r²SCAN+rVV10, the best at each charge that the defect held. A relaxation stops, often at its first step in the second functional, once it is predicted to gain under 4 meV more in the first or 8 meV in the second, and that gain is counted. One that runs out of steps may have up to 50 meV left. The size correction (after Kumagai and Oba) uses a static permittivity of 6.3 to 7.5 by axis.", "Where Ta has a partly filled d or f shell, its levels are less sure, since r²SCAN misplaces such a shell.", "The remaining notes are on the crystal's structure and ground state.", "r²SCAN+rVV10 puts Cu's and Ag's filled d levels too high, so such a compound's gap is typically 0.6 to 1.1 eV too narrow, and can close."], "caution": "Some of these results are doubtful; see the notes after them.", "structure": {"origin_choice": 2, "cell": {"a": 5.737, "b": 13.816, "c": 24.436}, "sites": [["Rb", "16g", 0.125, 0.125, 0.4457], ["Cu", "8a", 0.125, 0.125, 0.125], ["Ta", "8b", 0.125, 0.125, 0.625], ["Se", "32h", 0.1198, 0.2747, 0.9314]], "relaxed_in": "r²SCAN+rVV10", "starting_structure": "a measured one from the Crystallography Open Database"}, "values": {"host_band_gap_eV": 2.91, "stable_charges": [1, 0, -1], "further_charges_may_be_stable": true, "transition_levels": [{"charges": "+1/0", "above_valence_band_eV": 1.17, "below_conduction_band_eV": 1.74}, {"charges": "0/-1", "above_valence_band_eV": 2.78, "below_conduction_band_eV": 0.13}], "formation_energy_with_fermi_level_at_valence_band_top_eV": {"+1": 0.73, "0": 1.9, "-1": 4.68}, "formation_energy_with_fermi_level_in_mid_gap_eV": 1.9, "growth_for_these_energies": {"favours_the_defect": "most", "chemical_potentials_from_elements_at_0_K_eV": {"Ta": -0.85, "Cu": 0.0}, "in_equilibrium_with": ["elemental Cu", "solid Rb₃TaSe₄ (structure by analogy)", "solid RbTa₂Se₄ from our own calculations"]}, "opposite_growth": {"chemical_potentials_from_elements_at_0_K_eV": {"Ta": -3.62, "Cu": -0.4}, "in_equilibrium_with": ["solid Rb₂Se₅ from the Materials Project", "solid Rb₂Se₃ from the Materials Project", "solid RbCu₂Se₂ (structure by analogy)"], "adds_to_formation_energy_eV": 2.37}, "unpaired_electrons": {"+1": 1, "0": 0, "-1": 1}, "capture_of_a_carrier": {"charge_before": 1, "captures": "electron", "zero_phonon_line_eV": 1.74, "relaxation_energy_eV": 0.2, "mean_phonon_energy_meV": null, "huang_rhys_factor": null, "classical_barrier_to_nonradiative_capture_eV": null, "emission_peak_if_radiative_eV": 1.53, "emission_width_at_300_K_eV": 0.24}}, "ground_state": {"method": "r²SCAN+rVV10", "program": "our DFT code", "energy_above_hull_meV_per_atom": 0, "magnetic_order": "none"}, "notes_on_the_results": {"notes": ["Aligned by the mean electrostatic potential, HSE06's valence-band top lies 0.42 eV below r²SCAN+rVV10's, and its conduction-band bottom 0.24 eV above r²SCAN+rVV10's, whose gap is 2.24 eV with the supercell's settings. These values leave out spin–orbit coupling, which narrows the ground state's gap by 0.04 eV. Unless it is said below, a deep level stays put while those edges move, so its depth changes by that edge's shift.", "At a charge of +1, with one unpaired electron and 85% of the atoms' spin on three Ta, it has 4 Se at 2.48 Å and 2 Ta at 2.94 Å, where Cu had 4 Se at 2.44 Å and 2 Ta at 2.87 Å. At a charge of 0, it has 4 Se at 2.48 Å and 2 Ta at 2.96 Å, where Cu had 4 Se at 2.44 Å and 2 Ta at 2.87 Å. At a charge of −1, with one unpaired electron and 66% of the atoms' spin on three Ta, it has 4 Se at 2.49 Å and 2 Ta at 2.97 Å, where Cu had 4 Se at 2.44 Å and 2 Ta at 2.87 Å.", "Where a closed shell's last filled and first empty orbitals lay close in energy and were at least partly localised, our DFT code relaxed it in r²SCAN+rVV10 both without spin and as a triplet. For the charge of +2, where they lay 0.09 eV apart, the triplet was then relaxed in VASP too, and there it lies 0.05 eV lower than the closed shell, and so takes its place. So the spin at +2 is unsure in r²SCAN+rVV10. No state with opposed spins and no net moment was sought.", "At a charge of +1 the defect can capture an electron from the conduction-band bottom, which frees 1.74 eV. The atoms then move, by 2.6 amu^½ Å in mass-weighted distance, and give 0.20 eV to phonons, so the emission peaks at 1.53 eV. Of that relaxation, 0.13 eV is the correction for the cell's size, mostly for the ions' polarisation beyond it. The motion and its forces are only those within the cell. They relax too little within the cell for the phonons' energy to be told from noise, but by a classical estimate the band is 0.24 eV wide at half its height at 300 K. As it came, that energy is 17 meV, for a Huang–Rhys factor of 11.9, which is only for information. The two states' parabolas cross 2.9 eV up, which is the classical barrier to capture without light. Any error in HSE06's gap passes into these energies. This isn't the light of a transition within Ta's own d or f shells, which wasn't calculated. With so little relaxation the barrier can't be told from noise either. In our tests in GaN, this method's emission peaks were 0.15 to 0.9 eV too low.", "This method gives each carrier all of its band edge's move from r²SCAN to HSE06, or none of it, though a carrier may really take a part. Carriers that several atoms near the defect share are given none, which may leave the calculated state too low at a charge of +2 and +1. So the energy at a charge of +2 turns on that, and isn't settled.", "These numbers aren't settled, and are only for information. With the Fermi level at the valence-band top, the formation energy came out at 0.83 eV at a charge of +2.", "The level (0/−1) lies inside r²SCAN's own conduction band, and would leave the gap if it moved with that edge to HSE06's. Each charge's spin was chosen at a k-point that splits degenerate levels, and in PBEsol unless another came close there or a triplet was run as above, so a higher one may be the true one. Only the nearest neighbours are listed, so longer bonds may be left out. HSE06 often makes so wide a gap too narrow, by a few tenths of an eV or, in the widest, by over 2 eV, so levels may lie further from one edge or both than is given, and one just inside the true gap may be missed. The edges' error also passes into the formation energies of charged states, and of those with a shallow or localised carrier."], "on_the_method": {"known_error": "This sort of defect wasn't checked systematically, but donors' levels deeper than 0.1 eV were 0.4 eV from measured ones on average, and anion vacancies' 0.6 eV; formation energies were 0.5 eV off for Schottky and Frenkel pairs, nearly all in halides, and a like calculation of neutral oxygen vacancies was 0.8 eV off."}}, "run_times": {"this_property": ["Our DFT code, r²SCAN single point, 2 runs (16 atoms): 17 s (20 k-points) and 29 s (80 k-points) on 4 vCPUs (AMD EPYC).", "Our DFT code, r²SCAN single point with band energies, 2 runs (16 atoms, 20 k-points): 12 s (bands at 27 k-points) and 17 s (bands at 64 k-points) on 16 vCPUs (AMD EPYC).", "Our DFT code, HSE06 single point with band energies (16 atoms, 24 k-points, bands at 4 k-points): 3.4 min on 16 vCPUs (Intel Xeon).", "Our DFT code, r²SCAN single point with band energies (16 atoms, 75 k-points, bands at 4 k-points): 32 s on 4 vCPUs (Intel Xeon).", "Our DFT code, r²SCAN DFPT Γ-point phonons, permittivity and Born charges with their ground state (16 atoms, 40 k-points, further k-points of its own for the field's response): 76 s on 16 vCPUs (Intel Xeon).", "pydefect, finite-size charge corrections, 26 runs: 2 to 4 s each on 4 vCPUs, summing to 67 s.", "Our DFT code, r²SCAN+rVV10 relaxation of a supercell's atoms, to compare its spins, 2 runs (48 atoms, 1 k-point): 1.7 min (2 steps) and 4.2 min (spin-polarised, 3 steps) on 4 vCPUs (Intel Xeon).", "Its runs, timed or not, include those on the perfect crystal, and any on an element, but not those behind its hull of competing phases."]}}